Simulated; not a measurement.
{"formula": "K4ZnAs2", "space_group": "R-3m", "property": "point defect", "of": {"defect": "Li on Zn's site"}, "method": {"name": "HSE06 supercell at one k-point, with the atoms held where r²SCAN+rVV10 left them after a search in PBEsol, and corrected for its size", "program": "VASP 6.6.1, with our DFT code for the band gap and the permittivities, and pydefect 0.10.1 for the correction", "known_error": "Only two deep acceptors' levels were checked, which were 0.06 and 0.13 eV deeper than measured; it binds localised holes less deeply than our study in r²SCAN, by up to 2 eV in the widest gaps."}, "notes": ["Charges from +3 to −1 were calculated, in a supercell of 56 atoms whose images lie 11.4 Å apart. There, at one mean-value k-point, away from Γ, VASP relaxed twelve defect structures with PBEsol, and then, with r²SCAN+rVV10, the best at each charge that the defect held. A relaxation stops, often at its first step in the second functional, once it is predicted to gain under 4 meV more in the first or 8 meV in the second, and that gain is counted. One that runs out of steps may have up to 50 meV left. The size correction (after Kumagai and Oba) uses a static permittivity of 6.4 to 10.3 by axis.", "Only the nearest neighbours are listed, so longer bonds may be left out.", "The remaining notes are on the crystal's structure and ground state.", "The gap in r²SCAN+rVV10 is typically 20 to 30% too narrow, by our tests."], "values": {"host_band_gap_eV": 1.43, "stable_charges": [0, -1], "further_charges_may_be_stable": true, "transition_levels": [{"charges": "0/-1", "above_valence_band_eV": 0.68, "below_conduction_band_eV": 0.75}]}, "structure": {"cell": {"a": 5.69, "c": 26.706}, "sites": [["K", "6c", 0, 0, 0.2085], ["K", "6c", 0, 0, 0.3829], ["Zn", "3a", 0, 0, 0], ["As", "6c", 0, 0, 0.0854]], "relaxed_in": "r²SCAN+rVV10", "starting_structure": "a measured one from the Crystallography Open Database"}, "ground_state": {"method": "r²SCAN+rVV10", "program": "our DFT code", "energy_above_hull_meV_per_atom": 0, "magnetic_order": "none"}, "notes_on_the_results": {"notes": ["VASP then ran HSE06 on three of the defect's structures and on the perfect cell, with the atoms held. Those are the states that were stable in r²SCAN or might become so, and the hybrid hasn't tested any other charge. The valence-band top is the perfect cell's highest level, moved by r²SCAN's step from its k-point to the true top, and the gap of 1.4 eV is HSE06's by our DFT code.", "As the Fermi level rises through the gap, the defect's charge goes from 0 to −1. (0/−1) lies 0.68 eV above the valence-band top and 0.75 eV below the conduction-band bottom. No positive state was found to be stable in the gap (but no starting structure put a second hole into the first one's distortion).", "Counting from the valence-band top, the study from r²SCAN+rVV10's energies, in the same gap, has (0/−1) at 1.01 eV. That study's energy at a charge of 0 isn't plain r²SCAN's, whose self-interaction tends to spread a carrier. The trapped hole's energy is taken from its orbital, as calculated in the same structure without that carrier.", "At a charge of −1, it has 2 As at 2.37 Å, where Zn had 2 As at 2.28 Å. At a charge of 0, with one unpaired electron and 72% of the atoms' spin on two As, it has 2 As at 2.36 Å, where Zn had 2 As at 2.28 Å.", "With self-interaction taken out, the study in r²SCAN traps a hole 1.01 eV from the valence-band top, at a charge of 0. Methods can differ by half an eV or more on such a carrier, even on one structure."]}, "run_times": {"this_property": ["Our DFT code, r²SCAN single point, 2 runs (7 atoms): 5 s (32 k-points) and 8 s (196 k-points) on 4 vCPUs (AMD EPYC).", "Our DFT code, r²SCAN single point with band energies, 3 runs (7 atoms, 32 k-points): from 6 s (bands at 12 k-points) to 10 s (bands at 47 k-points) on 4 vCPUs (AMD EPYC), summing to 23 s.", "Our DFT code, HSE06 single point (7 atoms, 64 k-points): 46 s on 16 vCPUs (AMD EPYC).", "Our DFT code, r²SCAN single point with band energies (7 atoms, 108 k-points, bands at 4 k-points): 6 s on 4 vCPUs (AMD EPYC).", "Our DFT code, r²SCAN DFPT Γ-point phonons, permittivity and Born charges with their ground state (7 atoms, 108 k-points, further k-points of its own for the field's response): 30 s on 16 vCPUs (AMD EPYC).", "pydefect, finite-size charge corrections, 20 runs: 2 to 4 s each on 4 vCPUs, summing to 48 s.", "Its runs, timed or not, include those on the perfect crystal, and the semilocal search for the defect's structures."]}}